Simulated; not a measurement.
{"formula": "LiSrAl3N4", "space_group": "P-1", "property": "relaxed structure and ground state", "method": {"name": "r²SCAN", "program": "dft", "in_general": "The crystal is relaxed with density functional theory in a plane-wave PAW code, using r²SCAN, a meta-GGA functional, with spin. DFT starts from a learned potential's guess (PET-MAD or PET-OMat) where that lies near the starting structure, and from the starting structure too where the guess goes far. A few collinear magnetic orders are tried wherever a moment survives, and the relaxation keeps the starting symmetry unless such an order lowers it. All this is at 0 K, for perfectly ordered crystals, without zero-point energy, spin–orbit coupling, a Hubbard U or long-range dispersion forces."}, "values": {"volume_Å3_per_atom": 11.48, "density_g_per_cm3": 3.72, "formation_energy_eV_per_atom": -1.367, "cohesive_energy_eV_per_atom": 5.07, "band_gap_eV": 3.45, "least_direct_gap_eV": 3.65, "magnetic_order": "none"}, "structure": {"cell": {"a": 5.838, "b": 7.473, "c": 9.917, "alpha": 83.63, "beta": 76.83, "gamma": 79.59}, "sites": [["Li", "2i", 0.0313, 0.1738, 0.3881], ["Li", "2i", 0.2897, 0.3203, 0.8552], ["Sr", "2i", 0.4762, 0.1159, 0.1283], ["Sr", "2i", 0.4957, 0.366, 0.3727], ["Al", "2i", 0.031, 0.939, 0.1244], ["Al", "2i", 0.0524, 0.4543, 0.6232], ["Al", "2i", 0.0635, 0.7035, 0.8669], ["Al", "2i", 0.3216, 0.057, 0.6003], ["Al", "2i", 0.325, 0.5597, 0.1019], ["Al", "2i", 0.3318, 0.7915, 0.3525], ["N", "2i", 0.1144, 0.4171, 0.2202], ["N", "2i", 0.1263, 0.145, 0.9957], ["N", "2i", 0.1507, 0.6324, 0.4716], ["N", "2i", 0.1589, 0.9093, 0.7387], ["N", "2i", 0.3018, 0.7908, 0.1674], ["N", "2i", 0.331, 0.2952, 0.6438], ["N", "2i", 0.3373, 0.0228, 0.4117], ["N", "2i", 0.3488, 0.5686, 0.9075]], "relaxed_in": "r²SCAN", "starting_structure": "a calculated one from the Materials Project", "before_relaxation": {"space_group": "P-1", "cell": {"a": 5.885, "b": 7.531, "c": 9.998, "alpha": 83.58, "beta": 76.82, "gamma": 79.55}, "sites": [["Li", "2i", 0.0327, 0.1745, 0.3875], ["Li", "2i", 0.2906, 0.3201, 0.8559], ["Sr", "2i", 0.4762, 0.1165, 0.1283], ["Sr", "2i", 0.4975, 0.3653, 0.3737], ["Al", "2i", 0.0309, 0.9382, 0.1246], ["Al", "2i", 0.052, 0.4543, 0.6234], ["Al", "2i", 0.0642, 0.7037, 0.867], ["Al", "2i", 0.3211, 0.0572, 0.6], ["Al", "2i", 0.3244, 0.559, 0.1023], ["Al", "2i", 0.3319, 0.7915, 0.3521], ["N", "2i", 0.1137, 0.4163, 0.2202], ["N", "2i", 0.1263, 0.1449, 0.9961], ["N", "2i", 0.1512, 0.6319, 0.4711], ["N", "2i", 0.1591, 0.9097, 0.7389], ["N", "2i", 0.302, 0.7906, 0.1673], ["N", "2i", 0.3308, 0.2953, 0.644], ["N", "2i", 0.338, 0.0226, 0.4116], ["N", "2i", 0.3492, 0.5691, 0.9077]]}}, "notes_on_the_results": {"notes": ["Relaxed LiSrAl₃N₄: space group P-1, 36 atoms in the primitive cell, 11.48 Å³ per atom, 3.72 g/cm³", "Neighbours: Li1 and Li2 have 4 N (3 at 1.98 to 2.09 and 1 at 2.35 to 2.37 Å) [LiN₄, with angles of 88 to 122°]. Sr1 and Sr2 have 8 N at 2.64 to 2.98 Å [SrN₈ cube; more N from 3.54 Å]. Al1 and Al4 have 4 N at 1.86 to 1.96 Å and 2 Al at 2.62 to 2.64 Å [AlN₄, with angles of 94 to 119°]. Al2, Al3, Al5 and Al6 have 4 N at 1.87 to 1.97 Å and 1 Al at 2.63 to 2.64 Å [AlN₄, with angles of 93 to 119°]. N1 and N5 have 3 Al at 1.86 to 1.89 Å, 1 Li at 2.35 to 2.37 Å and 2 Sr at 2.76 to 2.98 Å. N2, N3, N4, N6, N7 and N8 have 3 Al at 1.86 to 1.97 Å, 1 Li at 1.98 to 2.09 Å and 2 Sr at 2.64 to 2.88 Å. The shortest Li–Al distance is 2.70 Å, Sr–Al 3.09 Å, Sr–Sr 3.17 Å, Li–Sr 3.22 Å and Li–Li 3.24 Å.", "Formation energy: −1.367 eV per atom, from bcc Li (space group Im-3m), fcc Sr (space group Fm-3m, ferromagnetic in r²SCAN, unlike the real metal; the moments lower it by about 8 meV per atom), fcc Al (space group Fm-3m) and N₂ molecules.", "Magnetism: no moments survive from a start with parallel spins.", "Band gap (r²SCAN): 3.45 eV, indirect, from a point near k = (0.13, 0.33, 0.5) to the zone-boundary point k = (0.5, 0.5, 0.5). The least direct gap is 3.65 eV, at a point near k = (0.22, 0.39, 0.54). Here k is in the reciprocal axes of the conventional cell."]}, "run_times": {"this_calculation": ["The learned potential PET-MAD, first guess at the structure, which DFT may not use (36 atoms): 16 s on 4 vCPUs (AMD EPYC).", "r²SCAN single point (36 atoms, 24 k-points, spin-polarised): 25 s on 4 vCPUs (Intel Xeon).", "r²SCAN single point (36 atoms, 100 k-points): 23 s on 16 vCPUs (Intel Xeon).", "r²SCAN relaxation (36 atoms, 24 k-points, 5 steps): 12 s on 16 vCPUs (AMD EPYC).", "r²SCAN single point with band energies, 2 runs (36 atoms, 30 k-points): 1.8 min (bands at 30 k-points) and 2.0 min (bands at 118 k-points) on 4 vCPUs.", "r²SCAN single point with band energies (36 atoms, 30 k-points, bands at 52 k-points): 4 s on one H100 GPU.", "Together these used 27 vCPU-minutes and 4 s of an H100."]}}